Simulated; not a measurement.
{"subject": "Diffusion of Sn along the Σ13 (431)[-111] symmetric tilt boundary of Mo (bcc)", "series": ["Solutes and the host's own atoms diffusing along the Σ13 (431)[-111] symmetric tilt boundary of Mo (bcc), in which the moving element changes", "Diffusion of Sn along grain boundaries of Mo (bcc), in which the boundary changes", "Diffusion of Sn along the Σ13 (431)[-111] symmetric tilt boundary of metals, in which the host changes"], "method": "Plane-wave PAW r²SCAN, at a cutoff of 450 eV, with no spin–orbit coupling, zero-point energy, tunnelling or entropy. The periodic cell has 160 sites and one defect, 10.3 Å from its images. Its size is fixed, as are the atoms at its second boundary, 12.6 Å away. The perfect crystal's cell has 128 sites, and meshes that are about as dense. A learned potential proposed the defect's forms and the hops between them, some of several atoms at once, within about 4.5 Å of the boundary. An optimiser of ours then relaxed on r²SCAN's forces the forms that might be lowest, and the forms and saddles of the lowest routes, aiming at 0.03 eV/Å, on 4 k-points and with a Gaussian smearing of 0.25 eV. Those runs had no spin. It passed by those of the host's hops that the potential, corrected by the case's DFT results, put about 0.3 eV or more under their route's top. Hops in which atoms pass from site to site in a ring round the cell were left out. Each relaxed hop was traced from end to end, in steps that move no atom by more than about 1 Å, so a short one may have no points but its ends and its top. No frequencies were calculated. Each energy is a single point on 24 k-points, with a search for lower electronic states, extrapolated from a smearing of 0.15 eV. There the program solves a few k-points and interpolates to the rest, and the search's trials take a coarser mesh. The other methods are such single points on r²SCAN's deciding structures, on 24 k-points, scaled to their own volume of Mo: PBEsol (300 eV, lengths × 0.9932) and RPBE (300 eV, lengths × 1.008). Lengths, charges and moments are r²SCAN's. A route is a chain of hops that carries Sn on without end, at least partly along the named direction, and its migration barrier is its highest point over that defect's lowest form. A guest and its vacancy or extra atom travel together, within about half the cell's width, so routes on which they part are left out. Each activation energy counts from the lowest state in its own cell, so where the boundary binds the mover it can have a higher one than the crystal and still carry more. An activation energy adds the cost of forming that defect from the lowest state of Sn in the same cell, with the host's atoms taken from or given to the perfect crystal.", "known_errors": "In random cases without a gap, a second search, twice as hard and on another potential, changed the easiest direction's value by 0.03 eV on average (2% of the mean value), and by over 0.1 eV in 4 of 32, and the other direction's by 0.02 eV on average (1% of the mean value), and by over 0.1 eV in 3 of 32. In tests, mostly of metals' grain boundaries, a new search in a cell of about twice the area changed the easiest direction's value by 0.15 eV on average (8% of the mean value), and by over 0.1 eV in 7 of 12, and the other direction's by 0.13 eV on average (6% of the mean value), and by over 0.1 eV in 3 of 11. One ordered boundary or interface at 0 K isn't a real one, which is more disordered and has many routes.", "lab_check": "This sort missed its lab check, of activation energies in metals. Differences between guests in one metal were off by 0.41 eV, or 148% of their measured size. Differences between metals' self-diffusion were off by 0.50 eV, or 54% of their measured size. Most guests' measurements are of the triple product, which includes segregation, and were compared with the route's top over the guest in the perfect crystal. The median of three of our higher-energy boundaries stood for a polycrystal. Each was taken in its easiest direction, though a real polycrystal needs the harder ones too.", "clean_boundary": {"method": "r²SCAN", "crystal": "bcc", "sigma": 13, "disorientation_deg": 27.8, "energy_J_m2": 1.931, "excess_volume_A": 0.25, "work_of_separation_J_m2": 4.53, "roomiest_hole_radius_A": 2.06, "roomiest_hole_radius_in_the_bulk_A": 1.76, "repeat_in_coincidence_cells": 1, "found_by": "A search of 2,399 trials on interatomic potentials, ranked by the learned PET-MAD, varied the grains' slide, the boundary's number of atoms and its repeat, at the crystal's composition. r²SCAN relaxed the lowest candidates, and this is the lowest of those that ended soundly, or the simplest that ties with it."}, "in_the_perfect_crystal": [{"defect": "Sn on a site", "searched": {"PET-MAD": {"starts": 5, "forms": 1}, "r²SCAN": {"forms": 1}}, "forms": [{"form": "A", "Sn": {"neighbours_A": {"Mo": [2.8, 2.8, 2.8, 2.8, 2.8, 2.8, 2.8, 2.8, 3.14, 3.14, 3.14, 3.14, 3.14, 3.14]}, "next_atom_beyond_those_A": 4.47, "Voronoi_volume_A3": 16.5, "from_the_nearest_Mo_site_A": 0.0, "Bader_charge_e": -0.22}, "over_the_lowest_form_eV": {"r²SCAN": 0.0}}], "lowest_form_over_the_lowest_state_of_Sn_here_eV": {"r²SCAN": 0.0, "PBEsol": 0.0, "RPBE": 0.0}}, {"defect": "Sn in place of Mo, with one Mo vacancy", "searched": {"PET-MAD": {"starts": 25, "forms": 6, "paths": 15}, "r²SCAN": {"forms": 2, "paths": 2}}, "forms": [{"form": "A", "Sn": {"neighbours_A": {"Mo": [2.75, 2.75, 2.75, 2.87, 2.87, 2.87, 3.0, 3.0, 3.0, 3.01, 3.29, 3.29, 3.3]}, "next_atom_beyond_those_A": 4.22, "Voronoi_volume_A3": 18.6, "from_the_nearest_Mo_site_A": 0.28, "Bader_charge_e": -0.2}, "emptiest_Mo_site_before_it_was_emptied": {"neighbours_A": {"Mo": [2.73, 2.73, 2.73, 2.73, 2.73, 2.73, 2.73, 2.73, 3.15, 3.15, 3.15, 3.15, 3.15, 3.15]}, "next_atom_beyond_those_A": 4.46, "Voronoi_volume_A3": 15.6}, "nearest_atom_to_that_site_now_A": 2.45, "Sn_to_that_A": 2.45, "over_the_lowest_form_eV": {"r²SCAN": 0.0}}, {"form": "B", "Sn": {"neighbours_A": {"Mo": [2.8, 2.8, 2.8, 2.8, 2.8, 2.8, 2.81, 2.81, 3.12, 3.12, 3.12, 3.13, 3.15, 3.15]}, "next_atom_beyond_those_A": 4.45, "Voronoi_volume_A3": 16.5, "from_the_nearest_Mo_site_A": 0.02, "Bader_charge_e": -0.22}, "emptiest_Mo_site_before_it_was_emptied": {"neighbours_A": {"Mo": [2.73, 2.73, 2.73, 2.73, 2.73, 2.73, 2.73, 2.73, 3.15, 3.15, 3.15, 3.15, 3.15, 3.15]}, "next_atom_beyond_those_A": 4.46, "Voronoi_volume_A3": 15.6}, "nearest_atom_to_that_site_now_A": 2.68, "Sn_to_that_A": 4.43, "over_the_lowest_form_eV": {"r²SCAN": 0.63}}], "lowest_form_over_the_lowest_state_of_Sn_here_eV": {"r²SCAN": 2.4, "PBEsol": 2.34, "RPBE": 2.13}, "main_hops": [{"hop": 1, "between_forms": ["A", "A"], "atoms_that_move_A": [["Sn", 2.18]], "Sn_at_the_top": {"neighbours_A": {"Mo": [2.72, 2.72, 2.72, 2.72, 2.72, 2.72]}, "next_atom_beyond_those_A": 3.41, "Voronoi_volume_A3": 20.2, "Bader_charge_e": -0.08}, "top_over_its_two_ends_eV": {"r²SCAN": [0.61, 0.61]}, "top_over_the_lowest_form_eV": {"r²SCAN": 0.61}}, {"hop": 2, "between_forms": ["A", "B"], "atoms_that_move_A": [["Mo", 2.67]], "Mo_at_the_top": {"neighbours_A": {"Mo": [2.63, 2.67, 2.67, 2.7, 2.7, 2.78, 3.18, 3.18], "Sn": [3.08]}, "next_atom_beyond_those_A": 3.58, "Voronoi_volume_A3": 19.2, "Bader_charge_e": 0.11}, "top_over_its_two_ends_eV": {"r²SCAN": [1.75, 1.12]}, "top_over_the_lowest_form_eV": {"r²SCAN": 1.75}}], "lowest_route_in_any_direction": {"hops_in_a_repeat": 7, "repeat_A": 2.74, "highest_hop": 2, "migration_barrier_eV": {"r²SCAN": 1.75, "PBEsol": 1.65, "RPBE": 1.58}}}, {"defect": "Sn as an interstitial, or on a site beside an interstitial Mo atom", "not_calculated": "The learned potential put this defect's forms, and any routes that it found, over 1 eV above another's."}], "at_the_boundary": [{"defect": "Sn on a site", "searched": {"PET-MAD": {"starts": 23, "forms": 7}, "r²SCAN": {"forms": 1}}, "forms": [{"form": "A", "Sn": {"height_A": 0.72, "neighbours_A": {"Mo": [2.78, 2.81, 2.86, 2.89, 2.89, 2.94, 2.97, 3.07, 3.14, 3.16, 3.3, 3.36, 3.4, 3.47]}, "next_atom_beyond_those_A": 3.51, "Voronoi_volume_A3": 18.8, "from_the_nearest_Mo_site_A": 0.19, "Bader_charge_e": -0.13}, "over_the_lowest_form_eV": {"r²SCAN": 0.0}}], "lowest_form_over_the_lowest_state_of_Sn_here_eV": {"r²SCAN": 0.0, "PBEsol": 0.0, "RPBE": 0.0}}, {"defect": "Sn in place of Mo, with one Mo vacancy", "searched": {"PET-MAD": {"starts": 281, "forms": 245, "paths": 389}, "r²SCAN": {"forms": 23, "paths": 18, "further_tops_looked_at": 9}}, "forms": [{"form": "A", "Sn": {"height_A": 0.62, "neighbours_A": {"Mo": [2.84, 2.86, 2.86, 2.92, 2.98, 3.03, 3.05, 3.12, 3.17, 3.19, 3.23, 3.29, 3.54]}, "next_atom_beyond_those_A": 3.68, "Voronoi_volume_A3": 20.3, "from_the_nearest_Mo_site_A": 0.41, "Bader_charge_e": -0.14}, "emptiest_Mo_site_before_it_was_emptied": {"height_A": 0.62, "neighbours_A": {"Mo": [2.49, 2.53, 2.67, 2.68, 2.73, 2.73, 2.86, 2.99, 3.01, 3.09, 3.14, 3.23]}, "next_atom_beyond_those_A": 4.17, "Voronoi_volume_A3": 15.5}, "nearest_atom_to_that_site_now_A": 2.28, "Sn_to_that_A": 2.36, "over_the_lowest_form_eV": {"r²SCAN": 0.0}}, {"form": "B", "Sn": {"height_A": 1.01, "neighbours_A": {"Mo": [2.8, 2.88, 2.89, 2.89, 2.94, 3.1, 3.16, 3.18, 3.21, 3.28, 3.32, 3.51]}, "next_atom_beyond_those_A": 3.57, "Voronoi_volume_A3": 21.0, "from_the_nearest_Mo_site_A": 0.72, "Bader_charge_e": -0.16}, "emptiest_Mo_site_before_it_was_emptied": {"height_A": 0.62, "neighbours_A": {"Mo": [2.49, 2.53, 2.67, 2.68, 2.73, 2.73, 2.86, 2.99, 3.01, 3.09, 3.14, 3.23]}, "next_atom_beyond_those_A": 4.17, "Voronoi_volume_A3": 15.5}, "nearest_atom_to_that_site_now_A": 1.81, "Sn_to_that_A": 1.81, "over_the_lowest_form_eV": {"r²SCAN": 0.11}}, {"form": "C", "Sn": {"height_A": 1.83, "neighbours_A": {"Mo": [2.75, 2.81, 2.82, 2.85, 2.92, 2.92, 3.07, 3.08, 3.13, 3.16, 3.4]}, "next_atom_beyond_those_A": 3.48, "Voronoi_volume_A3": 19.8, "from_the_nearest_Mo_site_A": 0.56, "Bader_charge_e": -0.17}, "emptiest_Mo_site_before_it_was_emptied": {"height_A": 0.62, "neighbours_A": {"Mo": [2.49, 2.53, 2.67, 2.68, 2.73, 2.73, 2.86, 2.99, 3.01, 3.09, 3.14, 3.23]}, "next_atom_beyond_those_A": 4.17, "Voronoi_volume_A3": 15.5}, "nearest_atom_to_that_site_now_A": 2.03, "Sn_to_that_A": 2.03, "over_the_lowest_form_eV": {"r²SCAN": 0.32}}, {"form": "D", "Sn": {"height_A": 0.7, "neighbours_A": {"Mo": [2.76, 2.81, 2.86, 2.89, 2.89, 2.9, 2.98, 3.09, 3.1, 3.31, 3.32, 3.34, 3.45]}, "next_atom_beyond_those_A": 3.56, "Voronoi_volume_A3": 19.0, "from_the_nearest_Mo_site_A": 0.21, "Bader_charge_e": -0.21}, "emptiest_Mo_site_before_it_was_emptied": {"height_A": 0.62, "neighbours_A": {"Mo": [2.49, 2.53, 2.67, 2.68, 2.73, 2.73, 2.86, 2.99, 3.01, 3.09, 3.14, 3.23]}, "next_atom_beyond_those_A": 4.17, "Voronoi_volume_A3": 15.5}, "nearest_atom_to_that_site_now_A": 2.27, "Sn_to_that_A": 3.14, "over_the_lowest_form_eV": {"r²SCAN": 0.52}}, {"form": "E", "Sn": {"height_A": 0.77, "neighbours_A": {"Mo": [2.8, 2.84, 2.88, 2.91, 2.95, 3.07, 3.08, 3.09, 3.19, 3.2, 3.4, 3.43]}, "next_atom_beyond_those_A": 3.56, "Voronoi_volume_A3": 21.3, "from_the_nearest_Mo_site_A": 0.28, "Bader_charge_e": -0.15}, "emptiest_Mo_site_before_it_was_emptied": {"height_A": 0.9, "neighbours_A": {"Mo": [2.67, 2.73, 2.73, 2.81, 2.83, 2.86, 2.87, 2.99, 3.2, 3.22, 3.23, 3.28, 3.35]}, "next_atom_beyond_those_A": 3.53, "Voronoi_volume_A3": 17.7}, "nearest_atom_to_that_site_now_A": 2.49, "Sn_to_that_A": 2.49, "over_the_lowest_form_eV": {"r²SCAN": 0.95}}, {"form": "F", "Sn": {"height_A": 0.77, "neighbours_A": {"Mo": [2.76, 2.82, 2.98, 2.98, 2.98, 2.99, 3.03, 3.14, 3.15, 3.31, 3.35, 3.45, 3.47, 3.56]}, "next_atom_beyond_those_A": 4.0, "Voronoi_volume_A3": 21.8, "from_the_nearest_Mo_site_A": 0.25, "Bader_charge_e": -0.09}, "emptiest_Mo_site_before_it_was_emptied": {"height_A": 0.9, "neighbours_A": {"Mo": [2.67, 2.73, 2.73, 2.81, 2.83, 2.86, 2.87, 2.99, 3.2, 3.22, 3.23, 3.28, 3.35]}, "next_atom_beyond_those_A": 3.53, "Voronoi_volume_A3": 17.7}, "nearest_atom_to_that_site_now_A": 2.52, "Sn_to_that_A": 2.52, "over_the_lowest_form_eV": {"r²SCAN": 0.99}}, {"form": "G", "Sn": {"height_A": 0.61, "neighbours_A": {"Mo": [2.63, 2.68, 2.73, 2.79, 2.79, 2.81, 2.82, 2.96, 2.97, 3.08, 3.12, 3.12]}, "next_atom_beyond_those_A": 4.22, "Voronoi_volume_A3": 16.4, "from_the_nearest_Mo_site_A": 0.06, "Bader_charge_e": -0.41}, "emptiest_Mo_site_before_it_was_emptied": {"height_A": 1.72, "neighbours_A": {"Mo": [2.49, 2.66, 2.69, 2.73, 2.73, 2.73, 2.87, 3.01, 3.09, 3.14, 3.17]}, "next_atom_beyond_those_A": 3.35, "Voronoi_volume_A3": 16.4}, "nearest_atom_to_that_site_now_A": 2.06, "Sn_to_that_A": 4.86, "over_the_lowest_form_eV": {"r²SCAN": 1.39}}], "lowest_form_over_the_lowest_state_of_Sn_here_eV": {"r²SCAN": 1.18, "PBEsol": 1.14, "RPBE": 1.06}, "main_hops": [{"hop": 1, "between_forms": ["E", "F"], "atoms_that_move_A": [["Sn", 2.27]], "Sn_at_the_top": {"height_A": 0.69, "neighbours_A": {"Mo": [2.69, 2.75, 2.87, 2.96, 2.97, 3.14, 3.16, 3.28]}, "next_atom_beyond_those_A": 3.49, "Voronoi_volume_A3": 23.3, "Bader_charge_e": 0.0}, "top_over_its_two_ends_eV": {"r²SCAN": [0.4, 0.36]}, "top_over_the_lowest_form_eV": {"r²SCAN": 1.35}}, {"hop": 2, "between_forms": ["D", "E"], "atoms_that_move_A": [["Mo", 2.59]], "Mo_at_the_top": {"height_A": 0.57, "neighbours_A": {"Mo": [2.52, 2.61, 2.71, 2.81, 2.86, 2.94, 3.12], "Sn": [2.9]}, "next_atom_beyond_those_A": 3.37, "Voronoi_volume_A3": 19.8, "Bader_charge_e": 0.07}, "top_over_its_two_ends_eV": {"r²SCAN": [0.85, 0.42]}, "top_over_the_lowest_form_eV": {"r²SCAN": 1.37}}, {"hop": 3, "between_forms": ["one that isn't listed", "F"], "atoms_that_move_A": [["Mo", 2.55]], "Mo_at_the_top": {"height_A": 0.61, "neighbours_A": {"Mo": [2.5, 2.7, 2.71, 2.73, 2.86, 2.97, 2.98, 3.02]}, "next_atom_beyond_those_A": 3.39, "Voronoi_volume_A3": 19.9, "Bader_charge_e": 0.02}, "top_over_the_lowest_form_eV": {"r²SCAN": 1.41}}, {"hop": 4, "between_forms": ["D", "A"], "atoms_that_move_A": [["Mo", 2.62]], "Mo_at_the_top": {"height_A": 0.55, "neighbours_A": {"Mo": [2.45, 2.52, 2.55, 2.67, 2.76], "Sn": [2.76]}, "next_atom_beyond_those_A": 3.09, "Voronoi_volume_A3": 17.8, "Bader_charge_e": -0.15}, "top_over_its_two_ends_eV": {"r²SCAN": [0.91, 1.43]}, "top_over_the_lowest_form_eV": {"r²SCAN": 1.43}}, {"hop": 5, "between_forms": ["one that isn't listed", "G"], "atoms_that_move_A": [["Mo", 2.57], ["Mo", 2.24]], "Mo_at_the_top": {"height_A": 1.67, "neighbours_A": {"Mo": [2.52, 2.62, 2.63, 2.7, 2.83, 2.93, 2.98, 3.21]}, "next_atom_beyond_those_A": 3.3, "Voronoi_volume_A3": 18.8, "Bader_charge_e": 0.12}, "top_over_the_lowest_form_eV": {"r²SCAN": 1.95}}, {"hop": 6, "between_forms": ["C", "G"], "atoms_that_move_A": [["Mo", 2.76], ["Sn", 1.98]], "Sn_at_the_top": {"height_A": 0.75, "neighbours_A": {"Mo": [2.71, 2.73, 2.74, 2.78, 2.78, 2.79, 2.85, 2.9, 2.95, 2.95, 3.2, 3.22]}, "next_atom_beyond_those_A": 4.06, "Voronoi_volume_A3": 16.7, "Bader_charge_e": -0.39}, "top_over_its_two_ends_eV": {"r²SCAN": [1.65, 0.58]}, "top_over_the_lowest_form_eV": {"r²SCAN": 1.97}}], "lowest_route_along_[-111]": {"hops_in_a_repeat": 5, "repeat_A": {"[-111]": 2.73, "[2-57]": 0.0}, "highest_hop": 4, "migration_barrier_eV": {"r²SCAN": 1.43, "PBEsol": 1.43, "RPBE": 1.35}}, "lowest_route_along_[2-57]": {"hops_in_a_repeat": 30, "repeat_A": {"[-111]": 4.55, "[2-57]": 9.28}, "highest_hop": 6, "migration_barrier_eV": {"r²SCAN": 1.97, "PBEsol": 1.98, "RPBE": 1.91}}}, {"defect": "Sn as an interstitial, or on a site beside an interstitial Mo atom", "searched": {"PET-MAD": {"starts": 188, "forms": 53, "paths": 778}, "r²SCAN": {"forms": 14, "paths": 7, "further_tops_looked_at": 8}}, "forms": [{"form": "A", "Sn": {"height_A": 0.63, "neighbours_A": {"Mo": [2.75, 2.84, 2.86, 2.9, 2.94, 2.95, 3.02, 3.11, 3.15, 3.19, 3.26, 3.35, 3.38, 3.47]}, "next_atom_beyond_those_A": 3.53, "Voronoi_volume_A3": 19.0, "from_the_nearest_Mo_site_A": 0.29, "Bader_charge_e": -0.13}, "Mo_atom_farthest_off_a_site": {"height_A": 0.52, "neighbours_A": {"Mo": [2.31, 2.43, 2.45, 2.65, 2.73, 2.77, 2.8, 2.81, 2.87, 3.02]}, "next_atom_beyond_those_A": 3.68, "Voronoi_volume_A3": 14.5, "from_the_nearest_Mo_site_A": 1.58}, "Sn_to_that_A": 4.24, "host_atoms_well_off_their_sites": 1, "over_the_lowest_form_eV": {"r²SCAN": 0.0}}, {"form": "B", "Sn": {"height_A": 0.71, "neighbours_A": {"Mo": [2.75, 2.77, 2.82, 2.83, 2.88, 2.96, 3.09, 3.13, 3.17, 3.21, 3.24]}, "next_atom_beyond_those_A": 3.48, "Voronoi_volume_A3": 19.1, "from_the_nearest_Mo_site_A": 0.2, "Bader_charge_e": -0.11}, "Mo_atom_farthest_off_a_site": {"height_A": 0.49, "neighbours_A": {"Mo": [2.3, 2.43, 2.47, 2.66, 2.71, 2.78, 2.79, 2.81, 2.92, 3.05]}, "next_atom_beyond_those_A": 3.52, "Voronoi_volume_A3": 14.5, "from_the_nearest_Mo_site_A": 1.56}, "Sn_to_that_A": 3.52, "host_atoms_well_off_their_sites": 1, "over_the_lowest_form_eV": {"r²SCAN": 0.04}}, {"form": "C", "Sn": {"height_A": 0.66, "neighbours_A": {"Mo": [2.8, 2.82, 2.84, 2.93, 2.94, 2.97, 3.0, 3.12, 3.13, 3.15, 3.3, 3.36, 3.4, 3.42, 3.43]}, "next_atom_beyond_those_A": 3.8, "Voronoi_volume_A3": 19.0, "from_the_nearest_Mo_site_A": 0.24, "Bader_charge_e": -0.12}, "Mo_atom_farthest_off_a_site": {"height_A": 0.51, "neighbours_A": {"Mo": [2.31, 2.42, 2.46, 2.66, 2.73, 2.73, 2.78, 2.78, 2.91, 2.98]}, "next_atom_beyond_those_A": 3.72, "Voronoi_volume_A3": 14.4, "from_the_nearest_Mo_site_A": 1.58}, "Sn_to_that_A": 5.15, "host_atoms_well_off_their_sites": 1, "over_the_lowest_form_eV": {"r²SCAN": 0.1}}, {"form": "D", "Sn": {"height_A": 1.78, "neighbours_A": {"Mo": [2.63, 2.73, 2.73, 2.8, 2.8, 2.82, 2.92, 2.98, 3.04, 3.13, 3.18, 3.41]}, "next_atom_beyond_those_A": 3.87, "Voronoi_volume_A3": 17.6, "from_the_nearest_Mo_site_A": 0.13, "Bader_charge_e": -0.26}, "Mo_atom_farthest_off_a_site": {"height_A": 0.5, "neighbours_A": {"Mo": [2.31, 2.41, 2.48, 2.68, 2.69, 2.71, 2.78, 2.79, 2.95, 3.06]}, "next_atom_beyond_those_A": 3.69, "Voronoi_volume_A3": 14.5, "from_the_nearest_Mo_site_A": 1.59}, "Sn_to_that_A": 3.94, "host_atoms_well_off_their_sites": 1, "over_the_lowest_form_eV": {"r²SCAN": 0.58}}, {"form": "E", "Sn": {"height_A": 1.73, "neighbours_A": {"Mo": [2.57, 2.62, 2.64, 2.65, 2.67, 2.89, 2.97, 3.04, 3.11, 3.11]}, "next_atom_beyond_those_A": 3.41, "Voronoi_volume_A3": 16.9, "from_the_nearest_Mo_site_A": 1.12, "Bader_charge_e": -0.32}, "Mo_atom_farthest_off_a_site": {"height_A": 0.87, "neighbours_A": {"Mo": [2.46, 2.48, 2.56, 2.64, 2.79, 2.85, 2.86, 2.89], "Sn": [2.62]}, "next_atom_beyond_those_A": 3.24, "Voronoi_volume_A3": 15.3, "from_the_nearest_Mo_site_A": 1.67}, "Sn_to_that_A": 2.62, "host_atoms_well_off_their_sites": 2, "over_the_lowest_form_eV": {"r²SCAN": 0.78}}], "lowest_form_over_the_lowest_state_of_Sn_here_eV": {"r²SCAN": 2.17, "PBEsol": 2.07, "RPBE": 1.99}, "main_hops": [{"hop": 1, "between_forms": ["E", "D"], "atoms_that_move_A": [["Mo", 2.98], ["Sn", 1.02], ["Mo", 0.96]], "Sn_at_the_top": {"height_A": 1.85, "neighbours_A": {"Mo": [2.66, 2.72, 2.74, 2.81, 2.84, 2.84, 2.85, 2.88, 2.95, 3.17, 3.2, 3.25, 3.33]}, "next_atom_beyond_those_A": 4.01, "Voronoi_volume_A3": 17.0, "Bader_charge_e": -0.28}, "top_over_its_two_ends_eV": {"r²SCAN": [0.81, 1.01]}, "top_over_the_lowest_form_eV": {"r²SCAN": 1.59}}], "lowest_route_along_[-111]": {"hops_in_a_repeat": 16, "repeat_A": {"[-111]": 0.91, "[2-57]": 9.28}, "highest_hop": 1, "migration_barrier_eV": {"r²SCAN": 1.59, "PBEsol": 1.69, "RPBE": 1.6}}, "lowest_route_along_[2-57]": {"hops_in_a_repeat": 16, "repeat_A": {"[-111]": 0.91, "[2-57]": 9.28}, "highest_hop": 1, "migration_barrier_eV": {"r²SCAN": 1.59, "PBEsol": 1.69, "RPBE": 1.6}}}], "result": {"in the perfect crystal": {"carried_in_r²SCAN_by": "Sn in place of Mo, with one Mo vacancy", "activation_energy_eV": {"r²SCAN": 4.16, "PBEsol": 3.99, "RPBE": 3.71}}, "along [-111]": {"carried_in_r²SCAN_by": "Sn in place of Mo, with one Mo vacancy", "activation_energy_eV": {"r²SCAN": 2.61, "PBEsol": 2.57, "RPBE": 2.41}}, "along [2-57]": {"carried_in_r²SCAN_by": "Sn in place of Mo, with one Mo vacancy", "activation_energy_eV": {"r²SCAN": 3.15, "PBEsol": 3.12, "RPBE": 2.98}}, "segregation_energy_eV_negative_if_bound": {"r²SCAN": -0.74, "PBEsol": -0.75, "RPBE": -0.75}, "easiest_top_over_the_lowest_state_in_the_perfect_crystal_eV": {"r²SCAN": 1.87, "PBEsol": 1.82, "RPBE": 1.66}, "easiest_direction_less_the_perfect_crystal_eV": {"r²SCAN": -1.55, "PBEsol": -1.42, "RPBE": -1.3}, "agreement": "The methods agree on the sign. In r²SCAN, PBEsol and RPBE the activation energy is lower along the boundary. They span 0.25 eV, or 16% of the largest.", "with_the_segregation_energy_counted": {"about": "That difference plus the segregation energy is the change in the activation energy of the flux of Sn, while it's dilute and in equilibrium with the perfect crystal. A strongly bound one soon fills its sites, and then gains less.", "easiest_direction_less_the_perfect_crystal_eV": {"r²SCAN": -2.29, "PBEsol": -2.17, "RPBE": -2.05}, "agreement": "The methods agree on the sign. In r²SCAN, PBEsol and RPBE that flux has a lower activation energy along the boundary. They span 0.24 eV, or 10% of the largest."}, "log10_rates": {"about": "The common logarithm of (kT/h) exp(−E/kT), per second, with that activation energy as E. The prefactor is assumed, and entropies and correlation are left out, so it may be off by a few powers of ten.", "at_100_C": {"easiest direction": {"r²SCAN": -22.4, "PBEsol": -21.8, "RPBE": -19.7, "spread": 2.7}, "perfect crystal": {"r²SCAN": -43.3, "PBEsol": -41.0, "RPBE": -37.2, "spread": 6.1}}, "at_400_C": {"easiest direction": {"r²SCAN": -6.4, "PBEsol": -6.1, "RPBE": -4.9, "spread": 1.5}, "perfect crystal": {"r²SCAN": -18.0, "PBEsol": -16.7, "RPBE": -14.6, "spread": 3.4}}}}, "structures": {"of": "Sn in place of Mo, with one Mo vacancy, at the boundary, relaxed in r²SCAN", "cell_A": [[10.9146, 0.0, 0.0], [-4.5478, 9.2756, 0.0], [0.0, 0.0, 25.2111]], "boundary_at_z_A": 12.61, "symbols": "Mo Mo Mo Mo Mo Mo Mo Mo Mo Mo Mo Mo Mo Mo Mo Mo Mo Mo Mo Mo Mo Mo Mo Mo Mo Mo Mo Mo Mo Mo Mo Mo Mo Mo Mo Mo Mo Mo Mo Mo Mo Mo Mo Mo Mo Mo Mo Mo Mo Mo Mo Mo Mo Mo Mo Mo Mo Mo Mo Mo Mo Mo Mo Mo Mo Mo Mo Mo Mo Mo Mo Mo Mo Mo Mo Mo Mo Mo Mo Mo Mo Mo Mo Mo Mo Mo Mo Mo Mo Mo Mo Mo Mo Mo Mo Mo Mo Mo Mo Mo Mo Mo Mo Mo Mo Mo Mo Mo Mo Mo Mo Mo Mo Mo Mo Mo Mo Mo Mo Mo Mo Mo Mo Mo Mo Mo Mo Mo Mo Mo Mo Mo Mo Mo Mo Mo Mo Mo Mo Mo Mo Mo Mo Mo Mo Mo Mo Mo Mo Mo Mo Mo Mo Mo Mo Mo Mo Mo Sn", "lowest_form_A": [[1.45, 1.66, 0.62], [0.68, 4.21, 0.9], [2.59, 6.84, 1.72], [2.14, 2.2, 23.5], [1.14, 8.85, 24.31], [1.9, 6.3, 24.59], [4.18, 1.66, 0.62], [3.41, 4.21, 0.9], [5.32, 6.84, 1.72], [4.87, 2.2, 23.5], [3.86, 8.85, 24.31], [4.63, 6.3, 24.59], [6.9, 1.66, 0.62], [6.14, 4.21, 0.9], [8.05, 6.84, 1.72], [7.6, 2.2, 23.5], [6.59, 8.85, 24.31], [7.36, 6.3, 24.59], [9.63, 1.66, 0.62], [8.87, 4.21, 0.9], [10.78, 6.84, 1.72], [10.32, 2.2, 23.5], [9.32, 8.85, 24.31], [10.09, 6.3, 24.59], [1.56, 9.24, 2.34], [2.45, 2.51, 2.95], [1.59, 4.97, 3.46], [3.38, 7.47, 4.17], [1.56, 0.7, 4.79], [0.64, 3.2, 5.4], [2.48, 5.67, 6.0], [1.54, 8.18, 6.66], [2.48, 1.4, 7.24], [1.54, 3.9, 7.88], [0.64, 6.39, 8.48], [2.45, 8.9, 9.15], [0.67, 2.06, 9.72], [1.46, 7.02, 10.92], [2.38, 4.56, 10.46], [2.2, 7.67, 13.22], [3.03, 5.15, 13.21], [1.14, 2.57, 14.15], [2.1, 0.09, 14.93], [1.2, 6.76, 15.5], [2.05, 4.31, 15.99], [0.27, 1.84, 16.72], [2.08, 8.58, 17.36], [3.0, 6.08, 17.95], [1.15, 3.59, 18.54], [2.08, 1.08, 19.23], [1.14, 7.86, 19.82], [2.06, 5.36, 20.42], [2.97, 2.86, 21.04], [1.17, 0.35, 21.74], [2.93, 7.16, 22.26], [1.12, 4.61, 22.87], [4.28, 9.24, 2.34], [5.18, 2.51, 2.95], [4.32, 4.97, 3.46], [6.12, 7.46, 4.16], [4.29, 0.7, 4.79], [3.36, 3.2, 5.4], [5.2, 5.69, 5.99], [4.27, 8.19, 6.65], [5.2, 1.4, 7.25], [4.26, 3.9, 7.87], [3.34, 6.37, 8.49], [5.15, 8.88, 9.16], [3.37, 2.13, 9.69], [5.17, 4.63, 10.34], [4.16, 7.01, 10.92], [5.24, 0.39, 11.64], [4.38, 2.95, 12.04], [4.92, 7.64, 13.23], [5.74, 5.1, 13.46], [3.83, 2.48, 14.38], [4.84, 0.05, 14.94], [3.93, 6.78, 15.53], [4.79, 4.33, 16.04], [2.99, 1.82, 16.76], [4.82, 8.6, 17.36], [5.73, 6.09, 17.96], [3.88, 3.6, 18.56], [4.81, 1.08, 19.23], [3.87, 7.86, 19.82], [4.79, 5.36, 20.42], [5.7, 2.86, 21.04], [3.9, 0.35, 21.75], [5.66, 7.16, 22.26], [3.85, 4.61, 22.88], [7.01, 9.24, 2.34], [7.91, 2.51, 2.95], [7.05, 4.97, 3.46], [8.84, 7.47, 4.17], [7.01, 0.7, 4.79], [6.08, 3.2, 5.4], [7.93, 5.68, 5.98], [7.0, 8.19, 6.66], [7.93, 1.4, 7.24], [6.99, 3.9, 7.85], [6.07, 6.39, 8.47], [7.89, 8.89, 9.13], [6.12, 2.1, 9.68], [7.92, 4.63, 10.29], [6.91, 7.02, 10.9], [7.9, 0.4, 11.68], [7.16, 2.95, 12.0], [7.64, 7.61, 13.22], [8.46, 5.11, 13.43], [6.55, 2.47, 14.33], [7.57, 0.07, 14.94], [6.67, 6.78, 15.52], [7.52, 4.32, 16.04], [5.73, 1.82, 16.77], [7.54, 8.59, 17.35], [8.47, 6.08, 17.95], [6.61, 3.59, 18.56], [7.54, 1.08, 19.23], [6.6, 7.86, 19.82], [7.52, 5.36, 20.42], [8.43, 2.86, 21.04], [6.63, 0.35, 21.75], [8.39, 7.16, 22.26], [6.58, 4.61, 22.87], [9.74, 9.24, 2.34], [10.64, 2.51, 2.95], [9.78, 4.96, 3.46], [11.58, 7.47, 4.17], [9.75, 0.69, 4.79], [8.82, 3.19, 5.39], [10.66, 5.68, 5.98], [9.74, 8.18, 6.64], [10.67, 1.4, 7.25], [9.74, 3.89, 7.85], [8.81, 6.39, 8.45], [10.62, 8.91, 9.15], [8.84, 2.09, 9.65], [10.63, 4.65, 10.29], [9.62, 7.07, 10.88], [10.54, 0.33, 11.66], [9.95, 2.93, 11.95], [10.37, 7.68, 13.19], [11.24, 5.08, 13.34], [9.3, 2.48, 14.29], [10.3, 0.09, 14.92], [9.41, 6.77, 15.51], [10.25, 4.31, 16.01], [8.46, 1.82, 16.74], [10.27, 8.58, 17.36], [11.19, 6.08, 17.95], [9.34, 3.59, 18.55], [10.27, 1.08, 19.23], [9.33, 7.86, 19.82], [10.25, 5.36, 20.42], [11.15, 2.85, 21.04], [9.36, 0.35, 21.75], [11.12, 7.16, 22.26], [9.3, 4.61, 22.88], [2.42, 0.72, 11.99]], "top_of_the_easiest_route_A": [[1.45, 1.66, 0.62], [0.68, 4.21, 0.9], [2.59, 6.84, 1.72], [2.14, 2.2, 23.5], [1.14, 8.85, 24.31], [1.9, 6.3, 24.59], [4.18, 1.66, 0.62], [3.41, 4.21, 0.9], [5.32, 6.84, 1.72], [4.87, 2.2, 23.5], [3.86, 8.85, 24.31], [4.63, 6.3, 24.59], [6.9, 1.66, 0.62], [6.14, 4.21, 0.9], [8.05, 6.84, 1.72], [7.6, 2.2, 23.5], [6.59, 8.85, 24.31], [7.36, 6.3, 24.59], [9.63, 1.66, 0.62], [8.87, 4.21, 0.9], [10.78, 6.84, 1.72], [10.32, 2.2, 23.5], [9.32, 8.85, 24.31], [10.09, 6.3, 24.59], [1.54, 9.25, 2.34], [2.44, 2.51, 2.95], [1.58, 4.97, 3.46], [3.37, 7.48, 4.17], [1.54, 0.7, 4.78], [0.61, 3.21, 5.39], [2.46, 5.69, 5.98], [1.52, 8.2, 6.65], [2.44, 1.41, 7.23], [1.51, 3.92, 7.83], [0.6, 6.43, 8.45], [2.42, 8.93, 9.15], [0.65, 2.07, 9.72], [2.37, 4.7, 10.27], [1.43, 7.12, 10.89], [2.86, 3.1, 12.06], [2.2, 7.68, 13.2], [3.1, 5.19, 13.44], [1.22, 2.52, 14.19], [2.14, 0.08, 14.92], [1.23, 6.76, 15.52], [2.1, 4.29, 16.0], [0.3, 1.82, 16.73], [2.11, 8.57, 17.37], [3.03, 6.07, 17.96], [1.18, 3.58, 18.55], [2.1, 1.07, 19.22], [1.16, 7.85, 19.82], [2.08, 5.35, 20.42], [2.98, 2.85, 21.04], [1.18, 0.34, 21.74], [2.94, 7.16, 22.26], [1.13, 4.61, 22.87], [4.27, 9.24, 2.34], [5.17, 2.52, 2.95], [4.31, 4.97, 3.46], [6.1, 7.47, 4.17], [4.27, 0.71, 4.79], [3.34, 3.21, 5.4], [5.18, 5.69, 5.99], [4.25, 8.2, 6.65], [5.18, 1.42, 7.25], [4.24, 3.92, 7.87], [3.34, 6.42, 8.47], [5.13, 8.91, 9.16], [3.33, 2.09, 9.63], [5.07, 4.58, 10.47], [4.15, 7.03, 10.92], [5.23, 0.47, 11.72], [4.94, 7.66, 13.23], [5.75, 5.09, 13.24], [3.98, 2.46, 14.26], [4.86, 0.04, 14.92], [3.97, 6.77, 15.53], [4.83, 4.29, 16.01], [3.03, 1.81, 16.73], [4.85, 8.58, 17.36], [5.76, 6.07, 17.97], [3.9, 3.58, 18.55], [4.83, 1.07, 19.23], [3.89, 7.86, 19.82], [4.8, 5.35, 20.42], [5.71, 2.85, 21.04], [3.91, 0.34, 21.74], [5.67, 7.16, 22.26], [3.86, 4.61, 22.88], [7.0, 9.25, 2.34], [7.9, 2.52, 2.95], [7.04, 4.97, 3.46], [8.83, 7.47, 4.17], [7.0, 0.7, 4.79], [6.07, 3.2, 5.4], [7.91, 5.68, 5.99], [6.98, 8.2, 6.65], [7.9, 1.42, 7.27], [6.95, 3.91, 7.88], [6.04, 6.38, 8.48], [7.85, 8.88, 9.11], [6.05, 2.13, 9.74], [7.88, 4.62, 10.33], [6.87, 7.01, 10.89], [7.88, 0.42, 11.7], [7.06, 2.97, 12.03], [7.64, 7.53, 13.25], [8.51, 5.06, 13.46], [6.64, 2.42, 14.37], [7.6, 0.03, 14.95], [6.69, 6.75, 15.52], [7.56, 4.31, 16.04], [5.76, 1.8, 16.76], [7.58, 8.58, 17.34], [8.49, 6.07, 17.95], [6.63, 3.58, 18.56], [7.56, 1.07, 19.23], [6.62, 7.86, 19.82], [7.54, 5.35, 20.42], [8.44, 2.85, 21.04], [6.64, 0.34, 21.75], [8.4, 7.16, 22.26], [6.58, 4.61, 22.87], [9.73, 9.24, 2.33], [10.62, 2.51, 2.95], [9.76, 4.97, 3.46], [11.56, 7.48, 4.17], [9.72, 0.7, 4.79], [8.79, 3.2, 5.4], [10.64, 5.69, 5.97], [9.7, 8.2, 6.64], [10.64, 1.41, 7.26], [9.71, 3.9, 7.86], [8.78, 6.39, 8.45], [10.58, 8.91, 9.14], [8.81, 2.12, 9.7], [10.61, 4.67, 10.28], [9.6, 7.03, 10.87], [10.52, 0.33, 11.68], [10.0, 2.96, 11.96], [10.39, 7.62, 13.2], [11.26, 5.05, 13.38], [9.33, 2.45, 14.28], [10.34, 0.07, 14.93], [9.44, 6.75, 15.52], [10.3, 4.29, 16.01], [8.5, 1.81, 16.76], [10.29, 8.58, 17.36], [11.22, 6.06, 17.96], [9.37, 3.58, 18.55], [10.3, 1.07, 19.23], [9.34, 7.86, 19.81], [10.26, 5.35, 20.42], [11.17, 2.85, 21.04], [9.37, 0.34, 21.75], [11.13, 7.16, 22.26], [9.31, 4.61, 22.88], [2.42, 0.39, 11.83]]}, "run_times": ["search for forms and paths on the learned potential PET-MAD, 25 runs (127 to 161 atoms): 1 to 3,852 s each on 8 vCPUs (AMD EPYC, AMD EPYC 9755).", "search for forms and paths on the learned potential PET-MAD, 2 runs (159 to 161 atoms): 1,695 to 4,878 s each on 16 vCPUs (AMD EPYC 9755).", "force constants on the learned potential PET-MAD, from which DFT's optimiser starts, 23 runs (159 to 161 atoms): 45 to 299 s each on 8 vCPUs (AMD EPYC 9755, AMD EPYC 9845).", "r²SCAN relaxations of forms, paths and saddles in the DFT code, 28 runs (159 to 161 atoms): 13 to 190 s each on one H100.", "r²SCAN single point, with a search for lower electronic states, in the DFT code, 25 runs (127 to 161 atoms): 33 to 56 s each on one H100.", "PBEsol stresses of the perfect crystal, for its lattice, in the DFT code (1 atoms): 5 s on 16 vCPUs (AMD EPYC).", "PBEsol single point, with a search for lower electronic states, in the DFT code, 12 runs (127 to 161 atoms): 22 to 24 s each on one H100.", "RPBE stresses of the perfect crystal, for its lattice, in the DFT code (1 atoms): 4 s on 16 vCPUs (AMD EPYC).", "RPBE single point, with a search for lower electronic states, in the DFT code, 12 runs (127 to 161 atoms): 15 to 34 s each on one H100.", "r²SCAN single point, with a search for lower electronic states, in the DFT code (160 atoms): 41 s on one H200.", "PBEsol single point, with a search for lower electronic states, in the DFT code (160 atoms): 30 s on one H200.", "RPBE single point, with a search for lower electronic states, in the DFT code (160 atoms): 20 s on one H200.", "r²SCAN relaxations of forms, paths and saddles in the DFT code, 5 runs (127 to 128 atoms): 363 to 1,243 s each on 8 vCPUs (AMD EPYC 9755).", "r²SCAN single point, with a search for lower electronic states, in the DFT code (128 atoms): 265 s on 16 vCPUs (AMD EPYC).", "PBEsol single point, with a search for lower electronic states, in the DFT code (128 atoms): 143 s on 16 vCPUs (AMD EPYC).", "RPBE single point, with a search for lower electronic states, in the DFT code (128 atoms): 108 s on 16 vCPUs (AMD EPYC)."]}